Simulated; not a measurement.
{"formula": "Na3Zn2AuO6", "space_group": "C2/m", "property": "electric field gradients and quadrupole couplings", "method": {"name": "r²SCAN", "program": "dft", "known_error": "These runs use's own PAW data, which differ from the ground state's."}, "notes": ["The gradients are for atoms at rest. Vzz is the tensor's principal value of largest size. A coupling is the size of eQVzz/h, for the isotope's tabulated quadrupole moment Q (Stone, IAEA, INDC(NDS)-0833, 2021). A site's number counts its element's sites in the structure's order.", "Spin–orbit coupling is left out, which can move the gradients at and beside Au. In our tests it moved some heavy elements' by next to nothing, and Bi's in Bi₂Se₃ by over half.", "The remaining notes are on the crystal's structure and ground state.", "The gap of an oxide of Zn, Cd, In or tetravalent Sn in r²SCAN is often half the real one."], "caution": "Some of these results are doubtful; see the notes after them.", "structure": {"cell": {"a": 5.385, "b": 9.296, "c": 5.58, "beta": 108.96}, "sites": [["Na", "2a", 0, 0, 0], ["Na", "4g", 0, 0.3301, 0], ["Zn", "4h", 0, 0.1662, 0.5], ["Au", "2d", 0, 0.5, 0.5], ["O", "4i", 0.2516, 0, 0.705], ["O", "8j", 0.2271, 0.3411, 0.7071]], "relaxed_in": "r²SCAN", "starting_structure": "a guess, made by putting other elements into another crystal's structure, and relaxing or resizing it with learned potentials"}, "values": {"sites": {"Na1": {"Vzz_1e21_V_per_m2": -1.4, "asymmetry": 0.92, "isotope": "23Na", "quadrupole_coupling_size_MHz": 3.53, "highest_NQR_line_MHz": 2.0}, "Na2": {"Vzz_1e21_V_per_m2": -1.09, "asymmetry": 0.16, "isotope": "23Na", "quadrupole_coupling_size_MHz": 2.75, "highest_NQR_line_MHz": 1.38}, "Zn": {"Vzz_1e21_V_per_m2": 3.21, "asymmetry": 0.15, "isotope": "67Zn", "quadrupole_coupling_size_MHz": 9.45, "highest_NQR_line_MHz": 2.82}, "Au": {"Vzz_1e21_V_per_m2": 1.64, "asymmetry": 0.53, "Vzz_axis": "at 53° to its shortest bond (to O)", "isotope": "197Au", "quadrupole_coupling_size_MHz": 21.7, "highest_NQR_line_MHz": 11.4}, "O1": {"Vzz_1e21_V_per_m2": 14.5, "asymmetry": 0.18, "isotope": "17O", "quadrupole_coupling_size_MHz": 8.96, "highest_NQR_line_MHz": 2.67}, "O2": {"Vzz_1e21_V_per_m2": 14.4, "asymmetry": 0.15, "isotope": "17O", "quadrupole_coupling_size_MHz": 8.91, "highest_NQR_line_MHz": 2.66}}}, "ground_state": {"method": "r²SCAN", "program": "dft", "energy_above_hull_meV_per_atom": 0, "magnetic_order": "none"}, "notes_on_the_results": {"notes": ["By Löwdin's projections in the DFT code, Au's d orbitals hold 8.59 electrons, and dxy + dx²−y² − (dxz + dyz)/2 − dz² is −0.07, with z along the axis of Vzz. These counts move charge from anions to cations, so they compare only between sites with like neighbours, and to about 0.03 electron. A positive imbalance makes Vzz more positive, but uneven p orbitals, which aren't counted, often outweigh it.", "The gradient at Au is less sure than the known error says. Those of linear gold(I) were 11 to 38% too small, and those of square-planar gold(III) up to 1.9 mm/s off, most of all where the measured one is near zero.", "Where the asymmetry is near 1, Vzz's sign and axis say little."]}, "run_times": {"this_property": ["r²SCAN single point with electric field gradients (12 atoms, 288 k-points): 40 s on 4 vCPUs (Intel Xeon).", "r²SCAN single point (12 atoms, 288 k-points): 34 s on 4 vCPUs (Intel Xeon).", "Together these used 4.9 vCPU-minutes."]}}